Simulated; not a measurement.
{"formula": "Y2Mg2Pd3", "space_group": "C2/m", "property": "electric field gradients and quadrupole couplings", "method": {"name": "r²SCAN", "program": "our DFT code", "known_error": "In our tests on 74 crystals, 83 quadrupole couplings of various elements lay typically 10% from the measured ones, and within 25% four times in five, though small ones can be far off."}, "notes": ["The gradients are for atoms at rest. Vzz is the tensor's principal value of largest size. A coupling is the size of eQVzz/h, for the isotope's tabulated quadrupole moment Q (Stone, IAEA, INDC(NDS)-0833, 2021). A site's number counts its element's sites in the structure's order."], "caution": "Some of these results are doubtful; see the notes after them.", "structure": {"cell": {"a": 9.759, "b": 4.293, "c": 7.281, "beta": 106.55}, "sites": [["Y", "4i", 0.3713, 0, 0.1782], ["Mg", "4i", 0.1316, 0, 0.4224], ["Pd", "2a", 0, 0, 0], ["Pd", "4i", 0.3224, 0, 0.7739]], "relaxed_in": "r²SCAN", "starting_structure": "a calculated one from the Alexandria database"}, "values": {"sites": {"Y": {"Vzz_1e21_V_per_m2": 4.7, "asymmetry": 0.82}, "Mg": {"Vzz_1e21_V_per_m2": -1.35, "asymmetry": 0.77, "Vzz_axis": "towards a neighbouring Pd", "isotope": "25Mg", "quadrupole_coupling_size_MHz": 6.5, "highest_NQR_line_MHz": 1.79}, "Pd1": {"Vzz_1e21_V_per_m2": -11.5, "asymmetry": 0.75, "isotope": "105Pd", "quadrupole_coupling_size_MHz": 183, "highest_NQR_line_MHz": 50.4}, "Pd2": {"Vzz_1e21_V_per_m2": 8.84, "asymmetry": 0.28, "isotope": "105Pd", "quadrupole_coupling_size_MHz": 141, "highest_NQR_line_MHz": 41.7}}}, "ground_state": {"method": "r²SCAN", "program": "our DFT code", "energy_above_hull_meV_per_atom": 51, "magnetic_order": "none"}, "notes_on_the_results": {"notes": ["The gradient at Pd1 and Pd2 is what is left of large parts that cancel. In our repeats of gradients over 0.3 × 10²¹ V/m² that passed our other checks, our DFT code's and VASP's sizes differed by over a quarter at 3 of 36 sites of Pd and 12 of 55 of Pt.", "At Y, Pd1 and Pd2, a coarser mesh of k-points may change the gradient by up to a quarter, or by 0.04 × 10²¹ V/m² where it is small.", "Where the asymmetry is near 1, Vzz's sign and axis say little."]}, "run_times": {"this_property": ["Our DFT code, r²SCAN single point with electric field gradients, 2 runs (7 atoms): 17 s (1,280 k-points) and 25 s (3,072 k-points) on 16 vCPUs (AMD EPYC)."]}}